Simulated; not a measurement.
{"formula": "Rb3Co(NO3)Cl4", "space_group": "Pnma", "property": "infrared spectrum", "method": {"name": "r²SCAN+U (U = 2.3 eV on Co), from the harmonic vibrations at Γ and the Born charges, with those charges from Berry phases, and with the electronic permittivity in HSE06", "program": "dft", "known_error": "In our tests of r²SCAN on 200 measured infrared and Raman lines of 41 crystals, half of the frequencies were within 1.6% and nine in ten within 7%, soft ones worst, but no intensity was compared with a measurement; none of those tests was on a magnet."}, "notes": ["In our tests HSE06's electronic permittivity was 5% below the measured one in MnO, and 7 to 25% below PBEsol+U's in four oxides.", "By symmetry, the optical modes are 21Ag + 15B1g + 21B2g + 15B3g, seen in Raman spectra alone; 20B1u + 14B2u + 20B3u, seen in infrared spectra alone; and 15Au, seen in neither.", "Only a few kinds of bond are examined in naming a mode's motion, so it may also stretch others.", "The lines are at their harmonic, transverse frequencies. Stability away from Γ wasn't calculated. Intensities are areas, averaged over directions and for a mole of the formula as it's written. A relative one has the largest as 100, and is null where symmetry forbids the line. Brackets give the direction of the field that is absorbed. Only the main shares of the kinetic energy are given.", "The remaining notes are on the crystal's structure and ground state.", "In our tests on five chlorides and bromides, the gap in r²SCAN with a U was up to 1.5 eV too narrow.", "r²SCAN+U can choose the wrong magnetic order, or give one to a crystal that really has none."], "caution": "Some of these results are doubtful; see the notes after them.", "values": {"infrared_active_lines": 54, "strongest_line_cm-1": 1408, "its_intensity_km_per_mol": 832, "total_intensity_km_per_mol": 2477, "highest_polar_longitudinal_frequency_cm-1": 1429, "lines": [{"frequency_cm-1": 28, "symmetry": "B1g", "relative_intensity": null, "raman_active": true, "kinetic_energy": "Rb 51%, Cl 21%, O 16%"}, {"frequency_cm-1": 31, "symmetry": "B3g", "relative_intensity": null, "raman_active": true, "kinetic_energy": "Rb 42%, Cl 40%"}, {"frequency_cm-1": 33, "symmetry": "Ag", "relative_intensity": null, "raman_active": true, "kinetic_energy": "Rb 72%"}, {"frequency_cm-1": 35, "symmetry": "Au", "relative_intensity": null, "raman_active": false, "kinetic_energy": "Rb 45%, Cl 36%, Co 16%"}, {"frequency_cm-1": 38, "symmetry": "B1u (∥ c)", "relative_intensity": 0, "raman_active": false, "kinetic_energy": "Cl 44%, Rb 29%, Co 23%"}, {"frequency_cm-1": 42, "symmetry": "Au", "relative_intensity": null, "raman_active": false, "kinetic_energy": "Rb 78%, Cl 17%"}, {"frequency_cm-1": 44, "symmetry": "B2g", "relative_intensity": null, "raman_active": true, "kinetic_energy": "Rb 35%, Cl 32%, Co 15%"}, {"frequency_cm-1": 44, "symmetry": "Ag", "relative_intensity": null, "raman_active": true, "kinetic_energy": "Rb 51%, Cl 29%, Co 17%"}, {"frequency_cm-1": 45, "symmetry": "B1g", "relative_intensity": null, "raman_active": true, "kinetic_energy": "Rb 81%"}, {"frequency_cm-1": 45, "symmetry": "B3u (∥ a)", "relative_intensity": 0, "raman_active": false, "kinetic_energy": "Rb 80%"}, {"frequency_cm-1": 47, "symmetry": "Au", "relative_intensity": null, "raman_active": false, "kinetic_energy": "Rb 58%, Cl 33%"}, {"frequency_cm-1": 48, "symmetry": "B2u (∥ b)", "relative_intensity": 0, "raman_active": false, "kinetic_energy": "Rb 90%"}, {"frequency_cm-1": 49, "symmetry": "Ag", "relative_intensity": null, "raman_active": true, "kinetic_energy": "Rb 60%, Cl 25%"}, {"frequency_cm-1": 53, "symmetry": "B2u (∥ b)", "relative_intensity": 0, "raman_active": false, "kinetic_energy": "Rb 64%, Cl 29%"}, {"frequency_cm-1": 53, "symmetry": "B3g", "relative_intensity": null, "raman_active": true, "kinetic_energy": "Rb 92%"}, {"frequency_cm-1": 54, "symmetry": "B2g", "relative_intensity": null, "raman_active": true, "kinetic_energy": "Cl 39%, Rb 39%, Co 21%"}, {"frequency_cm-1": 54, "symmetry": "B1g", "relative_intensity": null, "raman_active": true, "kinetic_energy": "Rb 49%, Cl 49%"}, {"frequency_cm-1": 55, "symmetry": "B1u (∥ c)", "relative_intensity": 0, "raman_active": false, "kinetic_energy": "Rb 79%"}, {"frequency_cm-1": 55, "symmetry": "B2g", "relative_intensity": null, "raman_active": true, "kinetic_energy": "Rb 59%, Cl 28%"}, {"frequency_cm-1": 55, "symmetry": "B3u (∥ a)", "relative_intensity": 0, "raman_active": false, "kinetic_energy": "Rb 43%, Cl 39%"}, {"frequency_cm-1": 59, "symmetry": "B3g", "relative_intensity": null, "raman_active": true, "kinetic_energy": "Rb 71%, Cl 19%"}, {"frequency_cm-1": 60, "symmetry": "Au", "relative_intensity": null, "raman_active": false, "kinetic_energy": "Rb 72%, Cl 17%"}, {"frequency_cm-1": 60, "symmetry": "Ag", "relative_intensity": null, "raman_active": true, "kinetic_energy": "Rb 44%, Cl 34%"}, {"frequency_cm-1": 61, "symmetry": "B3u (∥ a)", "relative_intensity": 3, "raman_active": false, "kinetic_energy": "Cl 39%, Rb 31%, Co 17%"}, {"frequency_cm-1": 61, "symmetry": "B2u (∥ b)", "relative_intensity": 0, "raman_active": false, "kinetic_energy": "Rb 83%"}, {"frequency_cm-1": 61, "symmetry": "B2g", "relative_intensity": null, "raman_active": true, "kinetic_energy": "Rb 50%, Cl 32%"}, {"frequency_cm-1": 63, "symmetry": "B1u (∥ c)", "relative_intensity": 0, "raman_active": false, "kinetic_energy": "Cl 76%, Rb 18%"}, {"frequency_cm-1": 64, "symmetry": "Ag", "relative_intensity": null, "raman_active": true, "kinetic_energy": "Rb 41%, Cl 36%"}, {"frequency_cm-1": 64, "symmetry": "B3g", "relative_intensity": null, "raman_active": true, "kinetic_energy": "Rb 49%, Cl 36%"}, {"frequency_cm-1": 65, "symmetry": "Au", "relative_intensity": null, "raman_active": false, "kinetic_energy": "Cl 54%, Rb 29%"}, {"frequency_cm-1": 65, "symmetry": "B1g", "relative_intensity": null, "raman_active": true, "kinetic_energy": "Rb 52%, Cl 34%"}, {"frequency_cm-1": 67, "symmetry": "B1g", "relative_intensity": null, "raman_active": true, "kinetic_energy": "Rb 54%, Cl 39%"}, {"frequency_cm-1": 68, "symmetry": "Ag", "relative_intensity": null, "raman_active": true, "kinetic_energy": "Cl 45%, Rb 37%"}, {"frequency_cm-1": 69, "symmetry": "B2u (∥ b)", "relative_intensity": 1, "raman_active": false, "kinetic_energy": "Cl 56%, Rb 21%"}, {"frequency_cm-1": 69, "symmetry": "B2g", "relative_intensity": null, "raman_active": true, "kinetic_energy": "Cl 51%, Rb 42%"}, {"frequency_cm-1": 70, "symmetry": "B3u (∥ a)", "relative_intensity": 0, "raman_active": false, "kinetic_energy": "Cl 56%, Rb 23%, Co 17%"}, {"frequency_cm-1": 71, "symmetry": "B2u (∥ b)", "relative_intensity": 0, "raman_active": false, "kinetic_energy": "Cl 87%"}, {"frequency_cm-1": 72, "symmetry": "B3g", "relative_intensity": null, "raman_active": true, "kinetic_energy": "Cl 50%, Rb 38%"}, {"frequency_cm-1": 73, "symmetry": "B1u (∥ c)", "relative_intensity": 0, "raman_active": false, "kinetic_energy": "Rb 59%, Cl 19%, O 16%"}, {"frequency_cm-1": 73, "symmetry": "B3u (∥ a)", "relative_intensity": 0, "raman_active": false, "kinetic_energy": "Rb 51%, Cl 26%, Co 16%"}, {"frequency_cm-1": 73, "symmetry": "B2g", "relative_intensity": null, "raman_active": true, "kinetic_energy": "Rb 59%, Cl 23%, Co 17%"}, {"frequency_cm-1": 75, "symmetry": "B1g", "relative_intensity": null, "raman_active": true, "kinetic_energy": "Cl 65%, Rb 27%"}, {"frequency_cm-1": 75, "symmetry": "B3g", "relative_intensity": null, "raman_active": true, "kinetic_energy": "Cl 93%"}, {"frequency_cm-1": 76, "symmetry": "B1u (∥ c)", "relative_intensity": 2, "raman_active": false, "kinetic_energy": "Rb 59%, Cl 25%"}, {"frequency_cm-1": 77, "symmetry": "B2g", "relative_intensity": null, "raman_active": true, "kinetic_energy": "Rb 86%"}, {"frequency_cm-1": 78, "symmetry": "B1g", "relative_intensity": null, "raman_active": true, "kinetic_energy": "Rb 42%, Cl 40%, Co 15%"}, {"frequency_cm-1": 79, "symmetry": "Ag", "relative_intensity": null, "raman_active": true, "kinetic_energy": "Cl 51%, Rb 34%"}, {"frequency_cm-1": 81, "symmetry": "B1u (∥ c)", "relative_intensity": 3, "raman_active": false, "kinetic_energy": "Rb 47%, Cl 30%"}, {"frequency_cm-1": 81, "symmetry": "B3u (∥ a)", "relative_intensity": 0, "raman_active": false, "kinetic_energy": "Rb 57%, Cl 34%"}, {"frequency_cm-1": 82, "symmetry": "B3g", "relative_intensity": null, "raman_active": true, "kinetic_energy": "Rb 61%, Cl 29%"}, {"frequency_cm-1": 83, "symmetry": "B1u (∥ c)", "relative_intensity": 0, "raman_active": false, "kinetic_energy": "Rb 86%"}, {"frequency_cm-1": 84, "symmetry": "Au", "relative_intensity": null, "raman_active": false, "kinetic_energy": "Cl 72%, Rb 22%"}, {"frequency_cm-1": 85, "symmetry": "Au", "relative_intensity": null, "raman_active": false, "kinetic_energy": "Rb 50%, Cl 44%"}, {"frequency_cm-1": 86, "symmetry": "B2g", "relative_intensity": null, "raman_active": true, "kinetic_energy": "Rb 69%"}, {"frequency_cm-1": 87, "symmetry": "B2u (∥ b)", "relative_intensity": 3, "raman_active": false, "kinetic_energy": "Cl 51%, Rb 42%"}, {"frequency_cm-1": 94, "symmetry": "Ag", "relative_intensity": null, "raman_active": true, "kinetic_energy": "Cl 50%, Rb 36%"}, {"frequency_cm-1": 97, "symmetry": "B3u (∥ a)", "relative_intensity": 0, "raman_active": false, "kinetic_energy": "Rb 51%, Cl 37%"}, {"frequency_cm-1": 99, "symmetry": "B2g", "relative_intensity": null, "raman_active": true, "kinetic_energy": "Cl 77%, O 17%"}, {"frequency_cm-1": 100, "symmetry": "B3u (∥ a)", "relative_intensity": 0, "raman_active": false, "kinetic_energy": "Cl 53%, Rb 44%"}, {"frequency_cm-1": 101, "symmetry": "Ag", "relative_intensity": null, "raman_active": true, "kinetic_energy": "Rb 54%, Cl 43%"}, {"frequency_cm-1": 102, "symmetry": "B2u (∥ b)", "relative_intensity": 3, "raman_active": false, "kinetic_energy": "Cl 53%, O 28%"}, {"frequency_cm-1": 103, "symmetry": "Au", "relative_intensity": null, "raman_active": false, "kinetic_energy": "Cl 85%"}, {"frequency_cm-1": 105, "symmetry": "B3g", "relative_intensity": null, "raman_active": true, "kinetic_energy": "Cl 62%, O 21%"}, {"frequency_cm-1": 106, "symmetry": "B1u (∥ c)", "relative_intensity": 0, "raman_active": false, "kinetic_energy": "Cl 68%, Rb 21%"}, {"frequency_cm-1": 108, "symmetry": "B1g", "relative_intensity": null, "raman_active": true, "kinetic_energy": "Cl 79%"}, {"frequency_cm-1": 111, "symmetry": "B1g", "relative_intensity": null, "raman_active": true, "kinetic_energy": "O 60%, Cl 16%, Rb 15%"}, {"frequency_cm-1": 113, "symmetry": "B2u (∥ b)", "relative_intensity": 4, "raman_active": false, "kinetic_energy": "Cl 46%, O 35%"}, {"frequency_cm-1": 114, "symmetry": "Au", "relative_intensity": null, "raman_active": false, "kinetic_energy": "O 63%, Rb 22%", "motion": "shifts NO₃ groups"}, {"frequency_cm-1": 115, "symmetry": "Ag", "relative_intensity": null, "raman_active": true, "kinetic_energy": "O 49%, Rb 25%", "motion": "shifts NO₃ groups"}, {"frequency_cm-1": 115, "symmetry": "B3u (∥ a)", "relative_intensity": 6, "raman_active": false, "kinetic_energy": "O 52%, Rb 28%", "motion": "shifts NO₃ groups"}, {"frequency_cm-1": 116, "symmetry": "B3g", "relative_intensity": null, "raman_active": true, "kinetic_energy": "O 50%, Cl 26%, Rb 15%"}, {"frequency_cm-1": 119, "symmetry": "B1u (∥ c)", "relative_intensity": 3, "raman_active": false, "kinetic_energy": "O 52%, Cl 27%"}, {"frequency_cm-1": 120, "symmetry": "B3u (∥ a)", "relative_intensity": 3, "raman_active": false, "kinetic_energy": "O 57%, Rb 20%, N 16%", "motion": "shifts NO₃ groups"}, {"frequency_cm-1": 120, "symmetry": "B2g", "relative_intensity": null, "raman_active": true, "kinetic_energy": "O 48%, Cl 29%"}, {"frequency_cm-1": 121, "symmetry": "Ag", "relative_intensity": null, "raman_active": true, "kinetic_energy": "O 47%, Rb 24%", "motion": "shifts NO₃ groups"}, {"frequency_cm-1": 125, "symmetry": "B1u (∥ c)", "relative_intensity": 2, "raman_active": false, "kinetic_energy": "O 44%, Cl 24%, Rb 19%"}, {"frequency_cm-1": 125, "symmetry": "Au", "relative_intensity": null, "raman_active": false, "kinetic_energy": "Cl 74%, Co 23%"}, {"frequency_cm-1": 126, "symmetry": "Ag", "relative_intensity": null, "raman_active": true, "kinetic_energy": "Cl 70%, Co 21%"}, {"frequency_cm-1": 127, "symmetry": "B3u (∥ a)", "relative_intensity": 4, "raman_active": false, "kinetic_energy": "Cl 67%, Co 25%"}, {"frequency_cm-1": 129, "symmetry": "B2g", "relative_intensity": null, "raman_active": true, "kinetic_energy": "Cl 42%, O 27%"}, {"frequency_cm-1": 130, "symmetry": "B2u (∥ b)", "relative_intensity": 0, "raman_active": false, "kinetic_energy": "Cl 66%, Co 17%"}, {"frequency_cm-1": 130, "symmetry": "B3g", "relative_intensity": null, "raman_active": true, "kinetic_energy": "Cl 71%, Co 19%"}, {"frequency_cm-1": 133, "symmetry": "B1g", "relative_intensity": null, "raman_active": true, "kinetic_energy": "Cl 52%, O 32%"}, {"frequency_cm-1": 133, "symmetry": "B1u (∥ c)", "relative_intensity": 3, "raman_active": false, "kinetic_energy": "Cl 73%, Co 17%"}, {"frequency_cm-1": 135, "symmetry": "B2g", "relative_intensity": null, "raman_active": true, "kinetic_energy": "Cl 66%, Co 16%"}, {"frequency_cm-1": 136, "symmetry": "Ag", "relative_intensity": null, "raman_active": true, "kinetic_energy": "Cl 67%, Co 17%"}, {"frequency_cm-1": 138, "symmetry": "B2u (∥ b)", "relative_intensity": 0, "raman_active": false, "kinetic_energy": "O 84%", "motion": "turns NO₃ groups"}, {"frequency_cm-1": 141, "symmetry": "B1g", "relative_intensity": null, "raman_active": true, "kinetic_energy": "O 62%, Cl 28%", "motion": "turns NO₃ groups"}, {"frequency_cm-1": 143, "symmetry": "B1u (∥ c)", "relative_intensity": 0, "raman_active": false, "kinetic_energy": "Cl 46%, O 26%"}, {"frequency_cm-1": 143, "symmetry": "B3u (∥ a)", "relative_intensity": 0, "raman_active": false, "kinetic_energy": "Cl 63%, O 19%"}, {"frequency_cm-1": 144, "symmetry": "Au", "relative_intensity": null, "raman_active": false, "kinetic_energy": "O 85%", "motion": "turns NO₃ groups"}, {"frequency_cm-1": 144, "symmetry": "B3g", "relative_intensity": null, "raman_active": true, "kinetic_energy": "O 84%", "motion": "turns NO₃ groups"}, {"frequency_cm-1": 145, "symmetry": "B2g", "relative_intensity": null, "raman_active": true, "kinetic_energy": "O 37%, Cl 31%, Rb 19%"}, {"frequency_cm-1": 147, "symmetry": "Ag", "relative_intensity": null, "raman_active": true, "kinetic_energy": "O 83%", "motion": "turns NO₃ groups"}, {"frequency_cm-1": 149, "symmetry": "Au", "relative_intensity": null, "raman_active": false, "kinetic_energy": "O 89%", "motion": "turns NO₃ groups"}, {"frequency_cm-1": 150, "symmetry": "B3g", "relative_intensity": null, "raman_active": true, "kinetic_energy": "O 84%", "motion": "turns NO₃ groups"}, {"frequency_cm-1": 151, "symmetry": "B3u (∥ a)", "relative_intensity": 0, "raman_active": false, "kinetic_energy": "O 62%, Cl 20%", "motion": "turns NO₃ groups"}, {"frequency_cm-1": 154, "symmetry": "B1u (∥ c)", "relative_intensity": 0, "raman_active": false, "kinetic_energy": "O 73%, N 16%", "motion": "shifts NO₃ groups"}, {"frequency_cm-1": 154, "symmetry": "B2g", "relative_intensity": null, "raman_active": true, "kinetic_energy": "O 68%", "motion": "shifts NO₃ groups"}, {"frequency_cm-1": 155, "symmetry": "B2u (∥ b)", "relative_intensity": 3, "raman_active": false, "kinetic_energy": "O 81%", "motion": "turns NO₃ groups"}, {"frequency_cm-1": 156, "symmetry": "B1g", "relative_intensity": null, "raman_active": true, "kinetic_energy": "O 76%", "motion": "turns NO₃ groups"}, {"frequency_cm-1": 278, "symmetry": "B3u (∥ a)", "relative_intensity": 0, "raman_active": false, "kinetic_energy": "Cl 99%", "motion": "stretches Co–Cl"}, {"frequency_cm-1": 278, "symmetry": "Ag", "relative_intensity": null, "raman_active": true, "kinetic_energy": "Cl 97%", "motion": "stretches Co–Cl"}, {"frequency_cm-1": 279, "symmetry": "B1u (∥ c)", "relative_intensity": 0, "raman_active": false, "kinetic_energy": "Cl 99%", "motion": "stretches Co–Cl"}, {"frequency_cm-1": 279, "symmetry": "B2g", "relative_intensity": null, "raman_active": true, "kinetic_energy": "Cl 98%", "motion": "stretches Co–Cl"}, {"frequency_cm-1": 298, "symmetry": "Ag", "relative_intensity": null, "raman_active": true, "kinetic_energy": "Cl 58%, Co 42%", "motion": "stretches Co–Cl"}, {"frequency_cm-1": 298, "symmetry": "B1u (∥ c)", "relative_intensity": 14, "raman_active": false, "kinetic_energy": "Cl 59%, Co 41%", "motion": "stretches Co–Cl"}, {"frequency_cm-1": 299, "symmetry": "B3u (∥ a)", "relative_intensity": 0, "raman_active": false, "kinetic_energy": "Cl 58%, Co 42%", "motion": "stretches Co–Cl"}, {"frequency_cm-1": 302, "symmetry": "B2g", "relative_intensity": null, "raman_active": true, "kinetic_energy": "Cl 58%, Co 41%", "motion": "stretches Co–Cl"}, {"frequency_cm-1": 305, "symmetry": "Ag", "relative_intensity": null, "raman_active": true, "kinetic_energy": "Cl 60%, Co 40%", "motion": "stretches Co–Cl"}, {"frequency_cm-1": 308, "symmetry": "B1u (∥ c)", "relative_intensity": 0, "raman_active": false, "kinetic_energy": "Cl 58%, Co 41%", "motion": "stretches Co–Cl"}, {"frequency_cm-1": 309, "symmetry": "B3u (∥ a)", "relative_intensity": 11, "raman_active": false, "kinetic_energy": "Cl 59%, Co 40%", "motion": "stretches Co–Cl"}, {"frequency_cm-1": 312, "symmetry": "B2g", "relative_intensity": null, "raman_active": true, "kinetic_energy": "Cl 60%, Co 40%", "motion": "stretches Co–Cl"}, {"frequency_cm-1": 315, "symmetry": "B2u (∥ b)", "relative_intensity": 16, "raman_active": false, "kinetic_energy": "Cl 56%, Co 44%", "motion": "stretches Co–Cl"}, {"frequency_cm-1": 315, "symmetry": "Au", "relative_intensity": null, "raman_active": false, "kinetic_energy": "Cl 56%, Co 44%", "motion": "stretches Co–Cl"}, {"frequency_cm-1": 320, "symmetry": "B3g", "relative_intensity": null, "raman_active": true, "kinetic_energy": "Cl 56%, Co 43%", "motion": "stretches Co–Cl"}, {"frequency_cm-1": 321, "symmetry": "B1g", "relative_intensity": null, "raman_active": true, "kinetic_energy": "Cl 56%, Co 43%", "motion": "stretches Co–Cl"}, {"frequency_cm-1": 720, "symmetry": "B2g", "relative_intensity": null, "raman_active": true, "kinetic_energy": "O 93%", "motion": "bends NO₃ groups"}, {"frequency_cm-1": 720, "symmetry": "B1u (∥ c)", "relative_intensity": 0, "raman_active": false, "kinetic_energy": "O 93%", "motion": "bends NO₃ groups"}, {"frequency_cm-1": 722, "symmetry": "Ag", "relative_intensity": null, "raman_active": true, "kinetic_energy": "O 93%", "motion": "bends NO₃ groups"}, {"frequency_cm-1": 722, "symmetry": "B3u (∥ a)", "relative_intensity": 0, "raman_active": false, "kinetic_energy": "O 93%", "motion": "bends NO₃ groups"}, {"frequency_cm-1": 729, "symmetry": "B3g", "relative_intensity": null, "raman_active": true, "kinetic_energy": "O 93%", "motion": "bends NO₃ groups"}, {"frequency_cm-1": 729, "symmetry": "Au", "relative_intensity": null, "raman_active": false, "kinetic_energy": "O 93%", "motion": "bends NO₃ groups"}, {"frequency_cm-1": 730, "symmetry": "B2u (∥ b)", "relative_intensity": 0, "raman_active": false, "kinetic_energy": "O 93%", "motion": "bends NO₃ groups"}, {"frequency_cm-1": 730, "symmetry": "B1g", "relative_intensity": null, "raman_active": true, "kinetic_energy": "O 93%", "motion": "bends NO₃ groups"}, {"frequency_cm-1": 830, "symmetry": "B1u (∥ c)", "relative_intensity": 2, "raman_active": false, "kinetic_energy": "N 77%, O 23%", "motion": "bends NO₃ groups"}, {"frequency_cm-1": 831, "symmetry": "B2g", "relative_intensity": null, "raman_active": true, "kinetic_energy": "N 77%, O 23%", "motion": "bends NO₃ groups"}, {"frequency_cm-1": 831, "symmetry": "Ag", "relative_intensity": null, "raman_active": true, "kinetic_energy": "N 77%, O 23%", "motion": "bends NO₃ groups"}, {"frequency_cm-1": 831, "symmetry": "B3u (∥ a)", "relative_intensity": 0, "raman_active": false, "kinetic_energy": "N 77%, O 23%", "motion": "bends NO₃ groups"}, {"frequency_cm-1": 1082, "symmetry": "B1u (∥ c)", "relative_intensity": 0, "raman_active": false, "kinetic_energy": "O 100%", "motion": "stretches N–O symmetrically"}, {"frequency_cm-1": 1082, "symmetry": "B2g", "relative_intensity": null, "raman_active": true, "kinetic_energy": "O 100%", "motion": "stretches N–O symmetrically"}, {"frequency_cm-1": 1082, "symmetry": "Ag", "relative_intensity": null, "raman_active": true, "kinetic_energy": "O 100%", "motion": "stretches N–O symmetrically"}, {"frequency_cm-1": 1082, "symmetry": "B3u (∥ a)", "relative_intensity": 0, "raman_active": false, "kinetic_energy": "O 100%", "motion": "stretches N–O symmetrically"}, {"frequency_cm-1": 1378, "symmetry": "Ag", "relative_intensity": null, "raman_active": true, "kinetic_energy": "N 71%, O 29%", "motion": "stretches N–O antisymmetrically"}, {"frequency_cm-1": 1378, "symmetry": "B3u (∥ a)", "relative_intensity": 93, "raman_active": false, "kinetic_energy": "N 71%, O 29%", "motion": "stretches N–O antisymmetrically"}, {"frequency_cm-1": 1403, "symmetry": "B3g", "relative_intensity": null, "raman_active": true, "kinetic_energy": "N 71%, O 29%", "motion": "stretches N–O antisymmetrically"}, {"frequency_cm-1": 1404, "symmetry": "Au", "relative_intensity": null, "raman_active": false, "kinetic_energy": "N 71%, O 29%", "motion": "stretches N–O antisymmetrically"}, {"frequency_cm-1": 1408, "symmetry": "B2u (∥ b)", "relative_intensity": 100, "raman_active": false, "kinetic_energy": "N 71%, O 29%", "motion": "stretches N–O antisymmetrically"}, {"frequency_cm-1": 1414, "symmetry": "B1g", "relative_intensity": null, "raman_active": true, "kinetic_energy": "N 71%, O 29%", "motion": "stretches N–O antisymmetrically"}, {"frequency_cm-1": 1416, "symmetry": "B1u (∥ c)", "relative_intensity": 12, "raman_active": false, "kinetic_energy": "N 71%, O 29%", "motion": "stretches N–O antisymmetrically"}, {"frequency_cm-1": 1420, "symmetry": "B2g", "relative_intensity": null, "raman_active": true, "kinetic_energy": "N 71%, O 29%", "motion": "stretches N–O antisymmetrically"}]}, "structure": {"cell": {"a": 9.376, "b": 10.111, "c": 12.509}, "sites": [["Rb", "4c", 0.0842, 0.25, 0.0336], ["Rb", "8d", 0.1194, 0.5051, 0.3197], ["Co", "4c", 0.1787, 0.25, 0.5905], ["N", "4c", 0.3405, 0.25, 0.2732], ["Cl", "4c", 0.1232, 0.25, 0.7689], ["Cl", "4c", 0.4708, 0.25, 0.005], ["Cl", "8d", 0.197, 0.563, 0.0536], ["O", "4c", 0.2147, 0.25, 0.239], ["O", "8d", 0.0981, 0.6425, 0.7916]], "relaxed_in": "r²SCAN+U (U = 2.3 eV on Co)", "starting_structure": "a measured one from the Crystallography Open Database"}, "ground_state": {"method": "r²SCAN+U", "program": "dft", "energy_above_hull_meV_per_atom": 0, "magnetic_order": "antiferromagnetic", "kind_of_order_is_decided_in_this_method": false}, "notes_on_the_results": {"notes": ["The second strongest line, at 1378 cm⁻¹, is 93% as strong as the strongest, so a small error could make them change places.", "The Born charges, as means over directions and each element's atoms, are 1.25 for Rb, 1.62 for Co, 1.84 for N, −1.01 for Cl and −1.06 for O. A line's dipole needn't follow from the mean Born charges, since their principal values run from 0.15 to 2.72 for N, from −1.48 to −0.74 for Cl and from −1.90 to −0.49 for O.", "The remaining notes are on the crystal's structure and ground state.", "The magnetic order is undecided, since the lowest states are too close to rank with confidence."]}, "run_times": {"this_property": ["r²SCAN+U finite-difference Γ-point phonons with their ground state (48 atoms, 8 k-points, spin-polarised): 62 min on 16 vCPUs (Intel Xeon).", "r²SCAN+U single point with Berry-phase polarisation, 43 runs (48 atoms, 18 k-points, spin-polarised): 31 to 81 s each on 16 vCPUs, summing to 37 min.", "HSE06 single point (48 atoms, 4 k-points, spin-polarised): 21 min on 16 vCPUs (Intel Xeon).", "HSE06 DFPT permittivity and Born charges with their ground state (48 atoms, 4 k-points, further k-points of its own for the field's response, spin-polarised): 15 min on 32 vCPUs (AMD EPYC).", "Together these used 40 vCPU-hours."]}}